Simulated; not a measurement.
{"step": "MoCp(CO)(NO)* → Mo(CO)(NO)* + (Cp)*", "abbreviations": {"Cp": "cyclopentadienyl, C5H5"}, "face": "Mo(110)", "about": "Part of a network of reactions for the thermal atomic layer deposition of Mo on itself. The slab was cut from the crystal at rev-vdW-DF2's lattice (a = 3.149 Å), and is 6.7 Å thick, with its lowest 50% of atoms held. In rev-vdW-DF2's tests of this slab with Cl, CO and an adatom, a finer k-mesh than the energies' moved an energy of adsorption by up to 0.03 eV (1.5%), a wider cell (where the site was the same) by 0.02 eV (0.8%), and more held layers by 0.02 eV (0.9%), where the percentages are of those energies' mean size. ", "method": "Plane-wave PAW DFT in our DFT code. rev-vdW-DF2 made the structures and vibrations, from starts that learned potentials proposed, and r²SCAN+rVV10, optB88-vdW and RPBE are single points on those structures. optB88-vdW is close kin to rev-vdW-DF2, so their agreement shows little, and RPBE has no dispersion, so it binds large fragments too weakly. A star marks what is adsorbed. Each fragment is alone in its cell on a clean face, where a film that grows is crowded and rough. Energies are electronic, with no zero-point energy unless they say so. The slab is Mo100, with its lowest 50 atoms held, in a cell of 1.75 nm² by 25 Å, with a dipole correction. Its k-mesh is 2×2 shifted for structures and 3×3 for energies, which are extrapolated from a Gaussian smearing of 0.2 eV. Each energy had a search for lower electronic states. rev-vdW-DF2's also tested for a magnet, and the other methods have spin only where it found one. Wavenumbers are with the slab held still, so by the reduced mass the stretch of a bond to one of its atoms is too low, by up to about half where that atom is much the lighter. Reactants and products are each at their lowest found, and apart, from runs that aren't among those timed here. Atoms count as bonded within 1.22 times the sum of their covalent radii plus 0.1 Å, and hollows of different stacking aren't told apart.", "search": "The learned potential PET-MAD began 64 scans, and refined the lowest. Another learned potential climbed from 32 copies of the lowest tops. DFT tried 1 of the lowest paths, and a lower one may exist. Moves between sites and conformers are taken to be faster than the step. One calculator jumped between all these structures, which is the likely cause of any warning on its trajectory's energy.", "known_errors": ["Against 15 barriers of small molecules on Ru, Rh, Ir and NiAl, derived from measurements (three are those of functionals that match molecular beams, one of them RPBE), the mean absolute error was 0.41 eV (46% of the mean size) in rev-vdW-DF2, 0.50 (55%) in r²SCAN+rVV10, 0.35 (39%) in optB88-vdW and 0.16 (18%) in RPBE. On average rev-vdW-DF2 put the 7 from the gas 0.56 eV (77%) too low, the 5 splittings on the surface 0.29 eV (31%) too low and the 3 recombinations 0.28 eV (22%) too high. In rev-vdW-DF2, 29 differences between them of over 0.2 eV (0.87 on average) were 58% off, and 86% had the right sign. So rev-vdW-DF2 missed our pass mark (0.2 eV and 25%, with differences under 50% off and 85% right in sign). RPBE met it. Trends between faces are barely tested. No measured case had a halogen, a precursor or a large ligand, or was on Mo or a silicide.", "In all 26 whole reactions that were checked against tabulated enthalpies (of metal halides, carbonyls and RuO₄), all four methods put the way from the gaseous precursor to the film too far uphill, by a mean 1.6 to 1.9 eV a molecule (47% to 57% of the mean size). Their spread doesn't show this error, and how it's shared among the steps is unknown.", "A random 162 steps were searched again on PET-MAD alone, about three times as hard and from another seed. In rev-vdW-DF2 its top was over 0.1 eV lower (about 14% of a typical barrier) in 24, and that much higher in 11. Only 10 of the lower ones were converged saddles that lead to the products, and those were at most 0.5 eV lower.", "As a test of the program alone, VASP made r²SCAN+rVV10 single points on the same structures for 1099 steps of smaller fragments without spin. Its barriers differed from our DFT code's by a mean 0.004 eV (0.6% of their mean size), and by at most 0.03."], "outcome": "On the lowest proposed path DFT found no saddle, and its products relaxed straight back to the reactants. The path may rise further, so the barrier is a lower bound for it. The top is no stationary point: DFT relaxed it with its reacting coordinates held where PET-MAD's path was highest, and with springs on any other bond within the adsorbate that was about to part. An earlier saddle, 0.20 eV lower in rev-vdW-DF2, changes how the reactants are bound, and this top is from a further search that began beyond it.", "reaction_energy_eV": {"rev-vdW-DF2": 0.33, "r²SCAN+rVV10": 0.31, "optB88-vdW": 0.43, "RPBE": 0.66, "range": "0.35 eV, 81% of their mean size (0.12 eV without RPBE)", "signs": "agree"}, "in_rev-vdW-DF2": {"apart": {"MoCp(CO)(NO)*": "Mo to 4 Mo; C to 3 Mo; O to 2 Mo (×2); N to 3 Mo", "Mo(CO)(NO)*": "Mo to 4 Mo; C to 3 Mo; N to 3 Mo; O to 2 Mo", "(Cp)*": "C to 2 Mo (×4); C to 1 Mo"}, "along_the_path": {"before": {"eV_against_the_top_on_the_structures_mesh": -0.25, "parting_Mo1–C2_Å": 2.95, "bonded": "Mo to 4 Mo; C to 1 Mo (×3); C to 2 Mo (×2); C to 3 Mo; O to 2 Mo (×2); N to 2 Mo"}, "top": {"eV_against_the_top_on_the_structures_mesh": 0.0, "parting_Mo1–C2_Å": 2.72, "bonded": "Mo to 4 Mo; C to 2 Mo (×2); C to 1 Mo; C to 3 Mo; O to 2 Mo (×2); N to 2 Mo"}}, "at_the_top": {"bonds_to_the_slab_Å": {"Mo1–Mo(s)": [2.41, 2.64, 2.74, 3.34], "C4–Mo(s)": [2.37, 2.51], "C6–Mo(s)": [2.21, 2.52], "C8–Mo(s)": [2.36], "C12–Mo(s)": [2.1, 2.21, 2.3], "O13–Mo(s)": [2.17, 2.31], "N14–Mo(s)": [2.05, 2.12], "O15–Mo(s)": [2.12, 2.22]}, "own_bonds_Å": {"C2–C4": 1.46, "C4–C6": 1.46, "C6–C8": 1.45, "C2–C10": 1.41, "C8–C10": 1.44, "Mo1–C12": 2.19, "C12–O13": 1.36, "Mo1–N14": 2.04, "N14–O15": 1.45}, "bader_charge_e": -2.67, "bader_charges_e": {"Mo1": 0.7, "C2": -0.15, "C4": -0.24, "C6": -0.26, "C8": -0.16, "C10": -0.11, "C12": -0.24, "O13": -1.07, "N14": -0.72, "O15": -0.68}, "work_function_eV": {"clean": 4.84, "with_it": 4.31}, "d_band_centre_of_the_bonded_atoms_when_clean_eV": -0.2, "largest_move_of_a_slab_atom_Å": 0.4, "wavenumbers_cm-1": "56i 91 104 128 138 151 193 220 264 271 279 286 317 333 368 426 447 451 516 572 596 610 687 729 757 777 820 838 873 910 965 992 1001 1025 1045 1169 1254 1292 1330 1382 2731 2816 3056 3085 3107"}}, "notes": ["Whatever has over nine atoms other than H is in a wider cell than the rest. Each energy is taken against its own cell's clean slab."], "run_times": ["a search for a fragment's poses with the learned potential PET-MAD (115 atoms): 879 s on 16 vCPUs (AMD EPYC).", "a search for a step's saddles with the learned potential PET-MAD, 2 runs (115 atoms): 2,386 to 4,051 s each on 16 vCPUs (AMD EPYC).", "rev-vdW-DF2 search for a saddle and its ends in our DFT code, with the learned potential PET-MAD choosing the steps, 2 runs (115 atoms): 3,592 to 4,213 s each on 16 vCPUs (AMD EPYC).", "rev-vdW-DF2 relaxation of a slab in our DFT code (100 atoms): 112 s on 16 vCPUs (AMD EPYC).", "rev-vdW-DF2 single point on a slab in our DFT code, with a search for lower electronic states, 3 runs (100 to 115 atoms): 64 to 908 s each on 16 vCPUs (AMD EPYC).", "r²SCAN+rVV10 single point on a slab in our DFT code, with a search for lower electronic states, 2 runs (100 to 115 atoms): 253 to 500 s each on 16 vCPUs (AMD EPYC).", "optB88-vdW single point on a slab in our DFT code, with a search for lower electronic states, 2 runs (100 to 115 atoms): 78 to 174 s each on 16 vCPUs (AMD EPYC).", "RPBE single point on a slab in our DFT code, with a search for lower electronic states, 2 runs (100 to 115 atoms): 63 to 176 s each on 16 vCPUs (AMD EPYC).", "searches for saddles and their ends with a learned potential, and not DFT (115 atoms): 37 s on one shared H100.", "rev-vdW-DF2 force constants of an adsorbate by finite differences in our DFT code, 3 runs (115 atoms): 1,595 to 2,058 s each on 16 vCPUs (AMD EPYC)."]}